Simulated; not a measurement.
{"formula": "YMg2As2", "space_group": "P-3m1", "property": "plasma frequency and Fermi velocity", "method": {"name": "r²SCAN", "program": "The DFT code and BoltzTraP2 26.3.1", "known_error": "In our tests on 28 metals, its plasma frequencies missed the measured ones by 13% in the median and were mostly too high, most of all in the magnets Fe and FeSn, at 1.7 and 2.6 times the measured."}, "notes": ["BoltzTraP2 interpolated the bands from 558 irreducible k-points. The sums over the Fermi surface are at 300 K, without spin–orbit coupling. The plasma frequency is Drude's, unscreened. All electrons are taken to have one mean free path λ, which isn't calculated. Correlations that make electrons heavier are left out."], "values": {"plasma_frequency_eV": 3.87, "rms_fermi_velocity_1e5_m_per_s": 6.55, "resistivity_times_mean_free_path_1e-16_ohm_m2": 22.0, "lowest_plasma_frequency_eV": 0.85, "highest_plasma_frequency_eV": 4.7, "resistivity_times_mean_free_path_along_best_axis_1e-16_ohm_m2": 14.9, "resistivity_times_mean_free_path_along_worst_axis_1e-16_ohm_m2": 404}, "structure": {"cell": {"a": 4.305, "c": 6.926}, "sites": [["Y", "1a", 0, 0, 0], ["Mg", "2d", "1/3", "2/3", 0.3602], ["As", "2d", "1/3", "2/3", 0.7532]], "relaxed_in": "r²SCAN", "starting_structure": "a calculated one from the Alexandria database"}, "ground_state": {"method": "r²SCAN", "program": "dft", "energy_above_hull_meV_per_atom": 94, "magnetic_order": "none"}, "notes_on_the_results": {"notes": ["The plasma frequency is 4.70 eV in the ab plane and 0.85 along c, with a root mean square of 3.87. On their own k-mesh, these sums have 0.30 states per eV and atom at the Fermi level.", "The resistivity times λ is 14.9 × 10⁻¹⁶ Ω m² in the ab plane and 404 along c, with a harmonic mean of 22.0."]}, "run_times": {"this_property": ["r²SCAN single point with band energies, 4 runs (5 atoms, 450 k-points): from 14 s (bands at 94 k-points) to 25 s (bands at 320 k-points) on 4 vCPUs (Intel Xeon), summing to 80 s.", "r²SCAN single point with band energies (5 atoms, 450 k-points, bands at 558 k-points): 8 s on 16 vCPUs (AMD EPYC).", "BoltzTraP2, band interpolation and Boltzmann transport, 3 runs (5 atoms, 3 bands): from 3 s (94 irreducible k-points) to 5 s (558 irreducible k-points) on 4 vCPUs (Intel Xeon), summing to 12 s.", "Together these used 8.3 vCPU-minutes."]}}